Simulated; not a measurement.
{"material": "Si₀.₅₆₂₅Ge₀.₄₃₇₅/Si₀.₆₅₆₂₅Ge₀.₂₈₁₂₅Sn₀.₀₆₂₅ on Si(001)", "family": "junctions of silicon, germanium and tin", "design": {"substrate": "Si", "face": "001", "first": "Si0.5625Ge0.4375", "second": "Si0.65625Ge0.28125Sn0.0625"}, "junction": "Si₀.₅₆₂₅Ge₀.₄₃₇₅/Si₀.₆₅₆₂₅Ge₀.₂₈₁₂₅Sn₀.₀₆₂₅ on Si(001)", "substrate": "Si", "face": "001", "method": "VASP. Each layer is strained to the substrate's lattice and relaxed in r²SCAN+rVV10. Its band edges are HSE06's, plus the shift that spin–orbit coupling gives the valence edge in r²SCAN. A superlattice of the two, relaxed in r²SCAN, lines them up. An alloy's conduction edge is the centre of its lowest unfolded valley. Its valence edge comes from the centre of its cell's three top levels, split again by the standard three-band formula, with its parents' calculated splitting under this strain and the cell's own strength of spin–orbit coupling.", "check_against_measurements": {"summary": "Against 19 measured junctions on (001), the barrier for holes missed by 0.10 eV on average, which passed narrowly. Most were measured by only one laboratory each, 17 have pure silicon as one side, and only three differ in tin, by up to 10%. The four barriers for electrons all join silicon to alloys with at most 35% germanium, so those in germanium-rich or tin alloys are unchecked, as are junctions of germanium with its tin alloys, the (110) face and the gaps.", "properties": {"barrier for holes": {"bar": "met", "least_change_taken_as_resolved": "0.2 eV"}, "barrier for electrons": {"bar": "missed, with only four measured junctions against the six needed, though those were 0.05 eV off on average", "least_change_taken_as_resolved": "0.2 eV"}}}, "limits": "The atoms are at rest and the interfaces abrupt. Each layer is taken as coherent and uniform, whether or not it could be grown so. This method's gaps are mostly too small, by up to about 0.3 eV in cubic III–V compounds, 0.5 in cubic II–VI ones and 0.9 in ZnO, so it can close a narrow gap that is really open. Against the centre of the top levels in cells of 256 atoms, in r²SCAN without spin–orbit coupling, an alloy's valence edge was mostly within 0.04 eV, but up to 0.12 too low in alloys of very unlike anions, whose highest, partly localised level lay up to 0.18 above it. The small cell also mixes the valleys, so the conduction edge can lie 0.3 eV above the cell's lowest level, and is then uncertain by about 0.1.", "definition": "A barrier is the step in energy that a carrier meets in passing from the first layer into the second, as the mean of the superlattice's two interfaces. For electrons it is the second layer's conduction edge less the first's, and for holes the first layer's valence edge less the second's.", "barriers_eV": {"HSE06": {"electrons": -0.074, "holes": -0.045}, "HSE06 with spin–orbit coupling": {"electrons": -0.074, "holes": -0.052}}, "alignment_as_calculated": "of type I, with both carriers in the second layer, though its smaller barrier is near enough to zero for the method's error to change the type", "first_layer": {"material": "Si0.5625Ge0.4375", "cell": "one special quasirandom structure of 32 atoms", "unstrained_a_by_Vegards_law_A": 5.527, "mean_strain_in_plane_percent": -1.72, "strain_along_growth_axis_percent": 0.99, "mean_tensile_stress_in_plane_GPa": -2.8, "mean_bond_lengths_A": {"Ge–Ge": 2.419, "Si–Ge": 2.378, "Si–Si": 2.341}, "band_gap_eV": {"HSE06": 0.871, "HSE06 with spin–orbit coupling": 0.816}, "HSE06_valleys_above_conduction_edge_eV": {"Δ": [0.0, 0.0, 0.23], "X": [0.14, 0.14, 0.33], "L": [0.69, 0.68, 0.69, 0.67], "Γ": [1.98]}, "splitting_of_top_two_valence_bands_from_its_parents_under_this_strain_eV": 0.082, "small_cells_own_highest_level_above_the_valence_edge_eV": 0.005, "structure_before_relaxing": {"cell_A": [[7.682, 0.0, 0.0], [0.0, 7.682, 0.0], [0.0, 0.0, 11.236]], "symbols": ["Si", "Si", "Ge", "Si", "Si", "Si", "Ge", "Si", "Ge", "Si", "Si", "Si", "Ge", "Ge", "Si", "Ge", "Si", "Si", "Si", "Si", "Si", "Ge", "Si", "Ge", "Ge", "Ge", "Si", "Ge", "Ge", "Ge", "Si", "Ge"], "positions_A": [[0.0, 0.0, 0.702], [1.92, 0.0, 2.107], [1.92, 1.92, 3.511], [0.0, 1.92, 4.916], [0.0, 0.0, 6.32], [1.92, 0.0, 7.724], [1.92, 1.92, 9.129], [0.0, 1.92, 10.533], [0.0, 3.841, 0.702], [1.92, 3.841, 2.107], [1.92, 5.762, 3.511], [0.0, 5.762, 4.916], [0.0, 3.841, 6.32], [1.92, 3.841, 7.724], [1.92, 5.762, 9.129], [0.0, 5.762, 10.533], [3.841, 0.0, 0.702], [5.762, 0.0, 2.107], [5.762, 1.92, 3.511], [3.841, 1.92, 4.916], [3.841, 0.0, 6.32], [5.762, 0.0, 7.724], [5.762, 1.92, 9.129], [3.841, 1.92, 10.533], [3.841, 3.841, 0.702], [5.762, 3.841, 2.107], [5.762, 5.762, 3.511], [3.841, 5.762, 4.916], [3.841, 3.841, 6.32], [5.762, 3.841, 7.724], [5.762, 5.762, 9.129], [3.841, 5.762, 10.533]]}, "structure_after_relaxing": {"cell_A": [[7.682, 0.0, 0.0], [0.0, 7.682, 0.0], [0.0, 0.0, 11.164]], "symbols": ["Si", "Si", "Ge", "Si", "Si", "Si", "Ge", "Si", "Ge", "Si", "Si", "Si", "Ge", "Ge", "Si", "Ge", "Si", "Si", "Si", "Si", "Si", "Ge", "Si", "Ge", "Ge", "Ge", "Si", "Ge", "Ge", "Ge", "Si", "Ge"], "positions_A": [[-0.007, 0.02, 0.723], [1.913, -0.016, 2.072], [1.921, 1.907, 3.488], [-0.015, 1.884, 4.88], [0.021, -0.007, 6.254], [1.914, -0.018, 7.632], [1.891, 1.875, 9.071], [-0.018, 1.884, 10.483], [0.02, 3.821, 0.695], [1.911, 3.859, 2.122], [1.892, 5.777, 3.461], [0.003, 5.798, 4.853], [-0.008, 3.847, 6.226], [1.913, 3.858, 7.686], [1.92, 5.804, 9.044], [0.003, 5.801, 10.453], [3.847, -0.008, 0.749], [5.768, 0.002, 2.098], [5.763, 1.876, 3.516], [3.857, 1.884, 4.88], [3.821, 0.02, 6.28], [5.769, 0.003, 7.658], [5.789, 1.903, 9.097], [3.859, 1.884, 10.485], [3.82, 3.85, 0.724], [5.769, 3.838, 2.155], [5.789, 5.804, 3.49], [3.838, 5.799, 4.852], [3.85, 3.819, 6.254], [5.771, 3.837, 7.715], [5.762, 5.778, 9.069], [3.838, 5.801, 10.454]]}}, "second_layer": {"material": "Si0.65625Ge0.28125Sn0.0625", "cell": "one special quasirandom structure of 32 atoms", "unstrained_a_by_Vegards_law_A": 5.562, "mean_strain_in_plane_percent": -2.34, "strain_along_growth_axis_percent": 1.52, "mean_tensile_stress_in_plane_GPa": -3.9, "mean_bond_lengths_A": {"Ge–Ge": 2.422, "Ge–Sn": 2.551, "Si–Ge": 2.38, "Si–Si": 2.342, "Si–Sn": 2.517}, "band_gap_eV": {"HSE06": 0.753, "HSE06 with spin–orbit coupling": 0.691}, "HSE06_valleys_above_conduction_edge_eV": {"Δ": [0.0, 0.0, 0.3], "X": [0.11, 0.12, 0.37], "L": [0.77, 0.78, 0.74, 0.78], "Γ": [2.05]}, "splitting_of_top_two_valence_bands_from_its_parents_under_this_strain_eV": 0.098, "small_cells_own_highest_level_above_the_valence_edge_eV": 0.031, "structure_before_relaxing": {"cell_A": [[7.682, 0.0, 0.0], [0.0, 7.682, 0.0], [0.0, 0.0, 11.374]], "symbols": ["Si", "Si", "Si", "Si", "Si", "Ge", "Sn", "Si", "Si", "Sn", "Si", "Si", "Ge", "Si", "Si", "Si", "Si", "Si", "Si", "Ge", "Si", "Si", "Ge", "Ge", "Si", "Si", "Si", "Ge", "Si", "Ge", "Ge", "Ge"], "positions_A": [[0.0, 0.0, 0.711], [1.92, 0.0, 2.133], [1.92, 1.92, 3.554], [0.0, 1.92, 4.976], [0.0, 0.0, 6.398], [1.92, 0.0, 7.82], [1.92, 1.92, 9.241], [0.0, 1.92, 10.663], [0.0, 3.841, 0.711], [1.92, 3.841, 2.133], [1.92, 5.762, 3.554], [0.0, 5.762, 4.976], [0.0, 3.841, 6.398], [1.92, 3.841, 7.82], [1.92, 5.762, 9.241], [0.0, 5.762, 10.663], [3.841, 0.0, 0.711], [5.762, 0.0, 2.133], [5.762, 1.92, 3.554], [3.841, 1.92, 4.976], [3.841, 0.0, 6.398], [5.762, 0.0, 7.82], [5.762, 1.92, 9.241], [3.841, 1.92, 10.663], [3.841, 3.841, 0.711], [5.762, 3.841, 2.133], [5.762, 5.762, 3.554], [3.841, 5.762, 4.976], [3.841, 3.841, 6.398], [5.762, 3.841, 7.82], [5.762, 5.762, 9.241], [3.841, 5.762, 10.663]]}, "structure_after_relaxing": {"cell_A": [[7.682, 0.0, 0.0], [0.0, 7.682, 0.0], [0.0, 0.0, 11.294]], "symbols": ["Si", "Si", "Si", "Si", "Si", "Ge", "Sn", "Si", "Si", "Sn", "Si", "Si", "Ge", "Si", "Si", "Si", "Si", "Si", "Si", "Ge", "Si", "Si", "Ge", "Ge", "Si", "Si", "Si", "Ge", "Si", "Ge", "Ge", "Ge"], "positions_A": [[-0.01, -0.025, 0.745], [1.909, -0.004, 2.136], [1.896, 1.798, 3.606], [-0.021, 1.878, 4.927], [-0.06, -0.013, 6.31], [1.904, -0.105, 7.661], [1.903, 1.943, 9.189], [-0.103, 1.895, 10.694], [-0.131, 3.863, 0.633], [1.902, 3.839, 2.129], [1.899, 5.879, 3.608], [-0.034, 5.807, 4.908], [0.01, 3.859, 6.28], [1.931, 3.955, 7.682], [1.895, 5.746, 9.171], [0.005, 5.782, 10.582], [3.849, -0.027, 0.797], [5.772, -0.022, 2.141], [5.784, 1.92, 3.498], [3.859, 1.906, 4.953], [3.892, -0.015, 6.359], [5.771, -0.002, 7.725], [5.79, 1.866, 9.167], [3.949, 1.89, 10.705], [3.968, 3.863, 0.691], [5.779, 3.864, 2.137], [5.79, 5.763, 3.502], [3.883, 5.781, 4.927], [3.832, 3.863, 6.336], [5.751, 3.84, 7.75], [5.787, 5.811, 9.159], [3.832, 5.785, 10.59]]}}, "superlattice_before_relaxing": {"cell_A": [[7.682, 0.0, 0.0], [0.0, 7.682, 0.0], [0.0, 0.0, 33.686]], "symbols": ["Si", "Si", "Ge", "Si", "Si", "Si", "Ge", "Si", "Ge", "Si", "Si", "Si", "Ge", "Ge", "Si", "Ge", "Si", "Si", "Si", "Si", "Si", "Ge", "Si", "Ge", "Ge", "Ge", "Si", "Ge", "Ge", "Ge", "Si", "Ge", "Si", "Si", "Ge", "Si", "Ge", "Si", "Si", "Si", "Si", "Si", "Si", "Si", "Ge", "Ge", "Si", "Ge", "Si", "Si", "Si", "Si", "Si", "Ge", "Sn", "Si", "Si", "Sn", "Si", "Si", "Ge", "Si", "Si", "Si", "Si", "Si", "Si", "Ge", "Si", "Si", "Ge", "Ge", "Si", "Si", "Si", "Ge", "Si", "Ge", "Ge", "Ge", "Si", "Si", "Si", "Si", "Si", "Sn", "Si", "Si", "Si", "Si", "Si", "Ge", "Si", "Si", "Si", "Ge"], "positions_A": [[7.675, 0.02, 0.723], [1.913, 7.666, 2.072], [1.921, 1.907, 3.488], [7.667, 1.884, 4.88], [0.021, 7.675, 6.254], [1.914, 7.664, 7.632], [1.891, 1.875, 9.071], [7.664, 1.884, 10.483], [0.02, 3.821, 0.695], [1.911, 3.859, 2.122], [1.892, 5.777, 3.461], [0.003, 5.798, 4.853], [7.674, 3.847, 6.226], [1.913, 3.858, 7.686], [1.92, 5.804, 9.044], [0.003, 5.801, 10.453], [3.847, 7.674, 0.749], [5.768, 0.002, 2.098], [5.763, 1.876, 3.516], [3.857, 1.884, 4.88], [3.821, 0.02, 6.28], [5.769, 0.003, 7.658], [5.789, 1.903, 9.097], [3.859, 1.884, 10.485], [3.82, 3.85, 0.724], [5.769, 3.838, 2.155], [5.789, 5.804, 3.49], [3.838, 5.799, 4.852], [3.85, 3.819, 6.254], [5.771, 3.837, 7.715], [5.762, 5.778, 9.069], [3.838, 5.801, 10.454], [7.675, 0.02, 11.886], [1.913, 7.666, 13.236], [1.921, 1.907, 14.652], [7.667, 1.884, 16.043], [0.02, 3.821, 11.859], [1.911, 3.859, 13.285], [1.892, 5.777, 14.625], [0.003, 5.798, 16.017], [3.847, 7.674, 11.912], [5.768, 0.002, 13.262], [5.763, 1.876, 14.68], [3.857, 1.884, 16.044], [3.82, 3.85, 11.888], [5.769, 3.838, 13.318], [5.789, 5.804, 14.653], [3.838, 5.799, 16.016], [7.672, 7.657, 17.49], [1.909, 7.678, 18.881], [1.896, 1.798, 20.351], [7.661, 1.878, 21.672], [7.622, 7.669, 23.055], [1.904, 7.577, 24.407], [1.903, 1.943, 25.935], [7.579, 1.895, 27.44], [7.551, 3.863, 17.378], [1.902, 3.839, 18.874], [1.899, 5.879, 20.353], [7.648, 5.807, 21.653], [0.01, 3.859, 23.026], [1.931, 3.955, 24.428], [1.895, 5.746, 25.916], [0.005, 5.782, 27.327], [3.849, 7.655, 17.543], [5.772, 7.66, 18.886], [5.784, 1.92, 20.243], [3.859, 1.906, 21.698], [3.892, 7.667, 23.105], [5.771, 7.68, 24.47], [5.79, 1.866, 25.913], [3.949, 1.89, 27.45], [3.968, 3.863, 17.437], [5.779, 3.864, 18.882], [5.79, 5.763, 20.247], [3.883, 5.781, 21.672], [3.832, 3.863, 23.081], [5.751, 3.84, 24.496], [5.787, 5.811, 25.905], [3.832, 5.785, 27.336], [7.672, 7.657, 28.784], [1.909, 7.678, 30.175], [1.896, 1.798, 31.645], [7.661, 1.878, 32.966], [7.551, 3.863, 28.672], [1.902, 3.839, 30.168], [1.899, 5.879, 31.647], [7.648, 5.807, 32.947], [3.849, 7.655, 28.837], [5.772, 7.66, 30.18], [5.784, 1.92, 31.537], [3.859, 1.906, 32.992], [3.968, 3.863, 28.731], [5.779, 3.864, 30.176], [5.79, 5.763, 31.541], [3.883, 5.781, 32.966]]}, "superlattice_after_relaxing": {"cell_A": [[7.682, 0.0, 0.0], [0.0, 7.682, 0.0], [0.0, 0.0, 33.686]], "symbols": ["Si", "Si", "Ge", "Si", "Si", "Si", "Ge", "Si", "Ge", "Si", "Si", "Si", "Ge", "Ge", "Si", "Ge", "Si", "Si", "Si", "Si", "Si", "Ge", "Si", "Ge", "Ge", "Ge", "Si", "Ge", "Ge", "Ge", "Si", "Ge", "Si", "Si", "Ge", "Si", "Ge", "Si", "Si", "Si", "Si", "Si", "Si", "Si", "Ge", "Ge", "Si", "Ge", "Si", "Si", "Si", "Si", "Si", "Ge", "Sn", "Si", "Si", "Sn", "Si", "Si", "Ge", "Si", "Si", "Si", "Si", "Si", "Si", "Ge", "Si", "Si", "Ge", "Ge", "Si", "Si", "Si", "Ge", "Si", "Ge", "Ge", "Ge", "Si", "Si", "Si", "Si", "Si", "Sn", "Si", "Si", "Si", "Si", "Si", "Ge", "Si", "Si", "Si", "Ge"], "positions_A": [[7.648, 0.006, 0.708], [1.908, 7.666, 2.045], [1.916, 1.904, 3.472], [7.67, 1.885, 4.881], [0.021, 7.673, 6.253], [1.914, 7.664, 7.634], [1.889, 1.875, 9.079], [7.668, 1.886, 10.501], [0.019, 3.831, 0.651], [1.905, 3.855, 2.098], [1.891, 5.776, 3.442], [0.005, 5.795, 4.846], [7.676, 3.848, 6.229], [1.914, 3.859, 7.691], [1.92, 5.804, 9.05], [0.007, 5.802, 10.469], [3.871, 7.682, 0.752], [5.771, 0.006, 2.116], [5.767, 1.882, 3.52], [3.853, 1.885, 4.873], [3.82, 0.02, 6.276], [5.768, 0.004, 7.663], [5.788, 1.902, 9.113], [3.854, 1.885, 10.502], [3.82, 3.838, 0.701], [5.774, 3.831, 2.134], [5.789, 5.795, 3.484], [3.834, 5.796, 4.844], [3.848, 3.818, 6.255], [5.771, 3.837, 7.724], [5.761, 5.78, 9.084], [3.833, 5.801, 10.469], [7.686, 0.021, 11.906], [1.913, 7.668, 13.283], [1.922, 1.915, 14.704], [7.642, 1.888, 16.071], [0.022, 3.823, 11.884], [1.91, 3.862, 13.323], [1.89, 5.775, 14.679], [-0.018, 5.801, 16.061], [3.834, 7.674, 11.931], [5.767, 0.001, 13.256], [5.76, 1.856, 14.682], [3.883, 1.891, 16.081], [3.816, 3.853, 11.914], [5.769, 3.842, 13.346], [5.79, 5.827, 14.666], [3.856, 5.799, 16.057], [7.682, 7.688, 17.486], [1.916, 7.69, 18.872], [1.898, 1.804, 20.346], [7.663, 1.881, 21.664], [7.621, 7.663, 23.037], [1.904, 7.573, 24.396], [1.904, 1.945, 25.928], [7.578, 1.897, 27.438], [7.565, 3.843, 17.349], [1.907, 3.836, 18.856], [1.905, 5.881, 20.331], [7.641, 5.808, 21.616], [0.009, 3.866, 23.008], [1.931, 3.958, 24.415], [1.896, 5.744, 25.91], [0.007, 5.776, 27.321], [3.84, 7.71, 17.508], [5.766, 7.695, 18.858], [5.784, 1.925, 20.242], [3.859, 1.908, 21.694], [3.895, 7.662, 23.091], [5.773, 7.677, 24.46], [5.791, 1.865, 25.907], [3.951, 1.889, 27.454], [3.957, 3.822, 17.387], [5.775, 3.834, 18.837], [5.784, 5.763, 20.189], [3.891, 5.781, 21.647], [3.834, 3.868, 23.069], [5.751, 3.84, 24.486], [5.788, 5.809, 25.898], [3.833, 5.781, 27.334], [7.672, 7.652, 28.774], [1.902, 7.672, 30.17], [1.891, 1.788, 31.642], [7.658, 1.867, 32.967], [7.549, 3.864, 28.678], [1.902, 3.837, 30.175], [1.889, 5.882, 31.654], [7.664, 5.809, 32.996], [3.85, 7.648, 28.84], [5.779, 7.647, 30.18], [5.792, 1.906, 31.528], [3.866, 1.866, 32.967], [3.973, 3.865, 28.74], [5.782, 3.871, 30.195], [5.797, 5.77, 31.58], [3.863, 5.812, 32.982]]}, "run_times": ["r²SCAN+rVV10 relaxation of a strained layer in VASP, 2 runs (32 atoms): 798 to 2,232 s each on 16 vCPUs (AMD EPYC).", "r²SCAN and HSE06 levels of a strained layer in VASP, 2 runs (32 atoms): 1,231 to 1,534 s each on 16 vCPUs (AMD EPYC).", "r²SCAN levels of a strained layer, without and with spin–orbit coupling, in VASP, 2 runs (32 atoms): 831 to 1,069 s each on 16 vCPUs (AMD EPYC).", "r²SCAN relaxation of the superlattice in VASP (96 atoms): 385 s on 60 vCPUs (Intel Xeon)."]}